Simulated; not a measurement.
{"formula": "SmCr2B6", "space_group": "Immm", "property": "orbital make-up of the electronic states", "method": {"name": "r²SCAN, with Löwdin's projections of the states", "program": "our DFT code", "known_error": "In our tests on 61 crystals, our DFT code and VASP agreed within 0.05 eV on a centre and 1 point on a share nine times in ten, but another choice of orbitals often changes a share by 10 to 60% of itself, and typically moves a centre by 0.1 eV, or by 0.3 for an early metal's d and 0.7 for a metal's p."}, "notes": ["Our DFT code projects the states on free atoms' orbitals, made orthogonal by Löwdin's method, and our own script averages over energy, so counts and shares are approximate.", "A shell's centre is the mean energy of the middle 80% of its filled states, over all its element's atoms, and its marks are the means around their 10% and 90% points. Its count includes its share of the bonds, so a formally empty shell has one too.", "Energies are from the Fermi level, and states are counted down to −17 eV. A shell may have gaps between its marks, so its centre is a mean and needn't be a level. Weight in a distant band can pull a mark far out, and the centre too.", "Densities of states are of both spins, and are converged to about 5%, except beside narrow peaks and in dips. Those at the Fermi level are averaged over about 0.1 eV, so beside a steep edge they take in its tail.", "The rest of the states lies in shells that aren't named, such as most elements' outer s, or in no orbital, as between the atoms. Most metals' empty p shells aren't projected on, so their neighbours' counts and shares take in part of that weight.", "The d shell of Sm is wide enough to take in part of the neighbours' states, so its weight in the filled states and at the Fermi level can be too high.", "The remaining notes are on the crystal's structure and ground state.", "Sm is calculated as trivalent, with its 4f electrons held in the core, so their moment and levels are left out. Its PAW file is pslibrary's, regenerated with an added f projector that was set by agreement with VASP.", "r²SCAN puts the magnetic metals Cr, Fe and Co too low in energy beside many of their compounds, so one that has been made can seem unstable, most of all where that element is among its competing phases.", "r²SCAN can give a metal moments that are too large, or that the real one lacks, and can choose the wrong order."], "values": {"filled_shells": {"Sm 5d": {"electrons_per_atom": 2.1, "centre_eV": -3.77, "lower_mark_eV": -10.0, "upper_mark_eV": -0.9}, "Cr 3d": {"electrons_per_atom": 5.1, "centre_eV": -2.9, "lower_mark_eV": -7.1, "upper_mark_eV": -0.5}, "B 2p": {"electrons_per_atom": 2.5, "centre_eV": -5.02, "lower_mark_eV": -9.8, "upper_mark_eV": -2.0}}, "states_at_the_fermi_level_per_eV_per_atom": 0.33, "mean_states_per_eV_per_atom_in_ranges_from_the_fermi_level": {"−1.5 to 0 eV": 0.31, "−0.3 to 0 eV": 0.33, "0 to 0.3 eV": 0.33, "0 to 1.5 eV": 0.41}, "shares_at_the_fermi_level_percent": {"Cr 3d": 70, "B 2p": 19, "Sm 5d": 8, "the rest": 3}, "states_at_the_fermi_level_per_eV_per_atom_of_its_element": {"Sm 5d": 0.24, "Cr 3d": 1.03, "B 2p": 0.093}}, "structure": {"cell": {"a": 3.101, "b": 6.564, "c": 8.288}, "sites": [["Sm", "2a", 0, 0, 0], ["Cr", "4j", 0.5, 0, 0.3454], ["B", "4h", 0, 0.14, 0.5], ["B", "8l", 0, 0.2357, 0.3029]], "relaxed_in": "r²SCAN", "starting_structure": "a calculated one from the Materials Project"}, "ground_state": {"method": "r²SCAN", "program": "our DFT code", "energy_above_hull_meV_per_atom": 13, "magnetic_order_without_4f_moments": "antiferromagnetic"}, "notes_on_the_results": {"notes": ["Within 1.5 eV of the Fermi level the density of states, per eV and atom and averaged over about 0.1 eV, is highest (0.53) at +0.80 eV. Within 1.5 eV of the Fermi level it is lowest (0.23) at −1.35 eV."]}, "run_times": {"this_property": ["Our DFT code, r²SCAN single point with density of states (18 atoms, 7×7×7 k-mesh, 2,028-point k-mesh for the density of states, spin-polarised): 60 s on 16 vCPUs (AMD EPYC)."]}}